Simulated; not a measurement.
{"formula": "Hf3Pt4Bi4", "space_group": "I-42m", "property": "relaxed structure and formation energy", "method": {"name": "r²SCAN", "program": "dft", "known_error": "On compounds other than oxides and halides in our tests, it missed measured formation enthalpies by 0.06 eV per atom and volumes by 1.6% on average. Its competing phases and elements may have used any of our builds. Put on one zero, their energies agreed within 0.13 meV per atom in nine of ten, but about one magnetic run in fifty ended in another state."}, "notes": ["A learned potential took the relaxation's first steps, and DFT finished it. No distortion of lower symmetry was looked for, except any that an order of spins or orbitals brings, so the crystal may be unstable against one.", "The values with spin–orbit coupling rest on a further run, with no atom moved. All the others leave it out. In our tests on four compounds of Pb, formation energies lay 0.12 eV per atom below measured enthalpies on average without the coupling, and 0.03 below with it.", "The hull is built from a list of measured and predicted phases of these elements, in the same method. Most of those were relaxed by a learned potential and then loosely by DFT, which in a few left the potential's cell as it was.", "In our tests the cohesive energies of 22 transition metals missed by 0.4 eV per atom on average, and a compound carries its elements' errors in proportion.", "Without spin–orbit coupling, which lowers free atoms of Tl, Pb, Bi and Po, the cohesive energy is too high.", "A label such as Hf1 counts that element's sites, in the structure's order.", "The formation energy is relative to hcp Hf, fcc Pt and rhombohedral Bi.", "Our list of phases has no other structure of this formula, so none was compared.", "Its two gaps alone don't show whether spin–orbit coupling has inverted the bands.", "Without spin–orbit coupling, the gap in r²SCAN of a compound of Pb, Bi or Po can be far wider than the real one, as it is in PbTe and Bi₂Te₃."], "caution": "Some of these results are doubtful; see the notes after them.", "structure": {"cell": {"a": 6.516, "c": 12.643}, "sites": [["Hf", "2a", 0, 0, 0], ["Hf", "4d", 0, 0.5, 0.25], ["Pt", "8i", 0.2277, 0.2277, 0.1327], ["Bi", "4c", 0, 0.5, 0], ["Bi", "4e", 0, 0, 0.2757]], "relaxed_in": "r²SCAN", "before_relaxation": {"source": "a calculated one from the Open Quantum Materials Database", "space_group": "I-42m", "cell": {"a": 6.535, "c": 12.73}, "sites": [["Hf", "2a", 0, 0, 0], ["Hf", "4d", 0, 0.5, 0.25], ["Pt", "8i", 0.2272, 0.2272, 0.1323], ["Bi", "4c", 0, 0.5, 0], ["Bi", "4e", 0, 0, 0.2762]]}}, "values": {"formation_energy_eV_per_atom": -0.71, "energy_above_hull_meV_per_atom": 57, "cohesive_energy_eV_per_atom": 5.34, "band_gap_eV": 0.35, "gap_is_direct": false, "least_direct_gap_eV": 0.44, "density_g_per_cm3": 13.31, "volume_Å3_per_atom": 24.4, "magnetic_order": "none", "formation_energy_with_spin_orbit_eV_per_atom": -0.645, "band_gap_with_spin_orbit_eV": 0.31, "least_direct_gap_with_spin_orbit_eV": 0.35, "dimensions_of_bonding": 3, "is_polar": false, "nearest_neighbours_Å": {"Hf–Pt": 2.69, "Pt–Bi": 2.76}, "neighbours": {"Hf1": "4 Pt at 2.69 Å and 6 Bi (4 at 3.26 and 2 at 3.49 Å)", "Hf2": "4 Pt at 2.75 Å and 6 Bi (2 at 3.16 and 4 at 3.27 Å)", "Pt": "3 Hf (1 at 2.69 and 2 at 2.75 Å) and 4 Bi (1 at 2.76, 1 at 2.77 and 2 at 2.86 Å)", "Bi1": "4 Pt at 2.86 Å and 4 Hf (2 at 3.16 and 2 at 3.26 Å)", "Bi2": "4 Pt (2 at 2.76 and 2 at 2.77 Å) and 5 Hf (4 at 3.27 and 1 at 3.49 Å)"}, "lowest_mixture_of_other_formulas": [{"formula": "Hf7Pt10", "space_group": "Cmce", "share_of_atoms": 0.515, "formation_energy_eV_per_atom": -1.201, "structure_is_by_analogy": true}, {"formula": "Bi", "share_of_atoms": 0.364}, {"formula": "HfPt", "space_group": "Cmcm", "share_of_atoms": 0.121, "formation_energy_eV_per_atom": -1.221, "structure_is_from": "the Materials Project"}], "energy_above_that_mixture_meV_per_atom": 57}, "notes_on_the_results": {"notes": ["With a gap as narrow as this crystal's, r²SCAN can put the wrong valley lowest, as it does in Ge.", "No moments survive from a start with parallel spins.", "The band gap is indirect, from the zone-boundary point k = (0.5, 0.5, 0) to Γ. The least direct gap lies at Γ. Here k is in the reciprocal axes of the conventional cell."]}, "run_times": {"relaxation_and_ground_state": ["The learned potential PET-MAD, first guess at the structure, which DFT may not use (11 atoms): 12 s on 4 vCPUs (Intel Xeon).", "r²SCAN single point, 4 runs (11 atoms): from 22 s (128 k-points) to 33 s (147 k-points) on 4 vCPUs (Intel Xeon), summing to 1.9 min.", "r²SCAN relaxation (11 atoms, 75 k-points, 5 steps): 41 s on 4 vCPUs (Intel Xeon).", "r²SCAN single point with band energies, 2 runs (11 atoms, 5×5×5 k-mesh): 40 s (bands at 10 k-points) and 77 s (bands at 61 k-points) on 4 vCPUs (Intel Xeon).", "r²SCAN+SOC single point with band energies, 2 runs (11 atoms, 75 k-points): 26 s (bands at 8 k-points) and 57 s (with a search for the band edges over many further k-points) on 16 vCPUs (Intel Xeon).", "Together these used 41 vCPU-minutes."]}}